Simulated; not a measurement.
{"formula": "Sc3Mg2Ru", "space_group": "P4/mmm", "property": "relaxed structure and formation energy", "method": {"name": "r²SCAN", "program": "dft", "known_error": "On alloys and other crystals with few anions or none in our tests, it missed measured formation enthalpies by 0.05 eV per atom and volumes by 1.5% on average. Its competing phases and elements may have used one too. Put on one zero, their energies agreed within 0.13 meV per atom in nine of ten, but about one magnetic run in fifty ended in another state."}, "notes": ["A learned potential took the relaxation's first steps, and DFT finished it. No distortion of lower symmetry was looked for, except any that an order of spins or orbitals brings, so the crystal may be unstable against one.", "The hull is built from a list of measured and predicted phases of these elements, in the same method. Most of those were relaxed by a learned potential and then loosely by DFT, which in a few left the potential's cell as it was.", "In our tests the cohesive energies of 22 transition metals missed by 0.4 eV per atom on average, and a compound carries its elements' errors in proportion.", "The states at the Fermi level are averaged over about 0.1 eV.", "A label such as Sc1 counts that element's sites, in the structure's order.", "The formation energy is relative to hcp Sc (ferromagnetic in r²SCAN, unlike the real metal; the moments lower that metal by about 40 meV per Sc atom), hcp Mg and hcp Ru.", "Our list of phases has no other structure of this formula, so none was compared."], "values": {"formation_energy_eV_per_atom": -0.296, "energy_above_hull_meV_per_atom": 0, "cohesive_energy_eV_per_atom": 3.93, "band_gap_eV": 0.0, "states_at_fermi_level_per_eV_per_atom": 0.4, "unenhanced_sommerfeld_coefficient_mJ_per_K2_per_mol_of_atoms": 0.95, "density_g_per_cm3": 3.71, "volume_Å3_per_atom": 21.24, "magnetic_order": "none", "dimensions_of_bonding": 3, "is_polar": false, "nearest_neighbours_Å": {"Sc–Ru": 2.75, "Sc–Mg": 3.18}, "neighbours": {"Sc1": "8 Mg at 3.18 Å and 4 Sc at 3.25 Å [cuboctahedron]", "Sc2": "4 Ru at 2.75 Å, 5 Sc (1 at 3.02 and 4 at 3.25 Å) and 4 Mg at 3.27 Å", "Mg": "8 Sc (4 at 3.18 and 4 at 3.27 Å) and 4 Mg at 3.25 Å [cuboctahedron]", "Ru": "8 Sc at 2.75 Å [cube]"}, "shortest_distances_of_other_pairs_Å": {"Ru–Ru": 3.25, "Mg–Ru": 3.83}, "lowest_mixture_of_other_formulas": [{"formula": "Sc2MgRu", "space_group": "P4/mmm", "share_of_atoms": 0.667, "formation_energy_eV_per_atom": -0.425, "structure_is_from": "the Materials Project"}, {"formula": "ScMg", "space_group": "Pm-3m", "share_of_atoms": 0.333, "formation_energy_eV_per_atom": -0.039, "structure_is_from": "the Materials Project"}], "energy_above_that_mixture_meV_per_atom": 0}, "structure": {"cell": {"a": 3.253, "c": 12.044}, "sites": [["Sc", "1a", 0, 0, 0], ["Sc", "2g", 0, 0, 0.3745], ["Mg", "2h", 0.5, 0.5, 0.1821], ["Ru", "1d", 0.5, 0.5, 0.5]], "relaxed_in": "r²SCAN", "before_relaxation": {"source": "a calculated one from the Alexandria database", "space_group": "P4/mmm", "cell": {"a": 3.258, "c": 12.032}, "sites": [["Sc", "1a", 0, 0, 0], ["Sc", "2g", 0, 0, 0.373], ["Mg", "2h", 0.5, 0.5, 0.1814], ["Ru", "1d", 0.5, 0.5, 0.5]]}}, "notes_on_the_results": {"notes": ["The relaxed crystal is itself among the listed phases, one from Alexandria.", "No lower state came from starting with parallel or opposed spins."]}, "run_times": {"relaxation_and_ground_state": ["The learned potential PET-MAD, first guess at the structure, which DFT may not use (6 atoms): 8 s on 4 vCPUs (AMD EPYC).", "r²SCAN single point, 10 runs: from 8 s (6 atoms, 64 k-points, spin-polarised) to 18 s (12 atoms, 128 k-points, spin-polarised, light settings) on 4 vCPUs (AMD EPYC), summing to 2.1 min.", "r²SCAN relaxation (6 atoms, 288 k-points, 6 steps): 16 s on 4 vCPUs (AMD EPYC).", "r²SCAN relaxation (6 atoms, 676 k-points, 4 steps): 11 s on 16 vCPUs (AMD EPYC).", "r²SCAN single point with band energies (6 atoms, 392 k-points, bands at 164 k-points): 16 s on 4 vCPUs (AMD EPYC).", "Together these used 14 vCPU-minutes."]}}